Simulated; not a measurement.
{"formula": "Fe2Ti3P6O24Te", "space_group": "P1", "property": "refractive index and optical absorption", "method": {"name": "r²SCAN+U by independent particles, moved to HSE06's gap, without excitons, local fields, phonons or spin–orbit coupling", "program": "dft", "known_error": "We have no test on magnets, and in our tests on 54 other crystals with direct gaps over 1.2 eV, it missed the refractive index measured below the gap by 3% on average."}, "notes": ["HSE06 can hold up moments and open a false gap in a compound that is really a metal, as many with one d electron or a mixed valence are.", "The onsets share the error of HSE06's gap. In our tests on 44 magnetic insulators of 3d metals, HSE06 missed the measured gap, mostly an edge of absorption, by 0.7 eV on average, and was usually too wide.", "Coordinates of k are in the reciprocal axes of the conventional cell.", "The remaining notes are on the crystal's structure and ground state.", "In our tests on oxides, the gap in r²SCAN with a U missed measured ones by 0.5 eV on average, and was about as often too wide as too narrow.", "r²SCAN+U can choose the wrong magnetic order, or give one to a crystal that really has none.", "With a U, an order of the d orbitals can distort a crystal far more than it really does."], "caution": "Some of these results are doubtful; see the notes after them.", "structure": {"cell": {"a": 8.452, "b": 8.508, "c": 8.532, "alpha": 61.63, "beta": 61.89, "gamma": 61.89}, "sites": [["Fe", "1a", 0, 0, 0], ["Fe", "1a", 0.4969, 0.504, 0.4969], ["Ti", "1a", 0.1396, 0.1406, 0.1373], ["Ti", "1a", 0.3479, 0.3474, 0.352], ["Ti", "1a", 0.6446, 0.6477, 0.6439], ["P", "1a", 0.0628, 0.447, 0.7421], ["P", "1a", 0.2418, 0.9478, 0.5429], ["P", "1a", 0.4429, 0.7433, 0.0639], ["P", "1a", 0.5413, 0.2457, 0.9499], ["P", "1a", 0.7423, 0.0595, 0.4414], ["P", "1a", 0.944, 0.5374, 0.249], ["O", "1a", 0.0564, 0.2587, 0.9021], ["O", "1a", 0.0647, 0.589, 0.8041], ["O", "1a", 0.0762, 0.9395, 0.7392], ["O", "1a", 0.1083, 0.4882, 0.3125], ["O", "1a", 0.1797, 0.9816, 0.3877], ["O", "1a", 0.2512, 0.9019, 0.0561], ["O", "1a", 0.257, 0.414, 0.5858], ["O", "1a", 0.2996, 0.113, 0.5018], ["O", "1a", 0.389, 0.1823, 0.9754], ["O", "1a", 0.3995, 0.7586, 0.5717], ["O", "1a", 0.4051, 0.5824, 0.2523], ["O", "1a", 0.4888, 0.3024, 0.1189], ["O", "1a", 0.5258, 0.6789, 0.8962], ["O", "1a", 0.5696, 0.4063, 0.7636], ["O", "1a", 0.5763, 0.8057, 0.0788], ["O", "1a", 0.5832, 0.2515, 0.4123], ["O", "1a", 0.6732, 0.8975, 0.5033], ["O", "1a", 0.7383, 0.0819, 0.9451], ["O", "1a", 0.7527, 0.5642, 0.4057], ["O", "1a", 0.8055, 0.0513, 0.5868], ["O", "1a", 0.9001, 0.5208, 0.6709], ["O", "1a", 0.9012, 0.0623, 0.2516], ["O", "1a", 0.9415, 0.7334, 0.0847], ["O", "1a", 0.9756, 0.3871, 0.1818], ["Te", "1a", 0.8466, 0.8423, 0.8527]], "relaxed_in": "r²SCAN+U (U = 2.5 eV on Fe and 1.4 eV on Ti)", "starting_structure": "a calculated one from the Materials Project"}, "values": {"refractive_index_at_long_wavelengths": 1.86, "electronic_permittivity": 3.45, "refractive_index_at_589_nm": 1.77, "refractive_index_at_589_nm_by_polarisation": {"at 36° from b": 1.6, "at 58° from a": 1.84, "at 53° from c": 1.85}, "birefringence_at_long_wavelengths": 0.104, "birefringence_at_589_nm": 0.241, "abbe_number": null, "onset_of_direct_absorption_at_1_per_μm_eV": 1.68, "onset_above_band_gap_eV": 0.01, "onset_of_direct_absorption_at_10_per_μm_eV": 1.84, "direct_absorption_at_589_nm_per_μm": 0.016, "efficiency_of_an_ideal_solar_cell_0.5_μm_thick_by_direct_absorption_percent": 12.0}, "ground_state": {"method": "r²SCAN+U", "program": "dft", "energy_above_hull_meV_per_atom": 89, "magnetic_order": "ferrimagnetic", "kind_of_order_is_decided_in_this_method": false}, "notes_on_the_results": {"notes": ["Every transition is moved up by 0.91 eV, which makes the least direct gap 1.68 eV, as in HSE06. That is also its band gap, to within 0.02 eV.", "The transition across r²SCAN+U's least direct gap, at the zone-boundary point k = (0, 0.5, 0.5), is weak: its Kane energy 2|p|²/m is 0.02 eV, as a mean over polarisations. No transition at that point up to 3.0 eV higher has a mean Kane energy of 1 eV.", "Some polarisation reaches 1 per μm at 1.68 eV, and at 1.83 eV all of them do, a spread of 0.15 eV. The first polarisation lies at 32° from c and the last at 55° from b, 87° apart. In between, the strongest absorption falls back to 0.16 per μm, at 1.77 eV.", "Up to 9 eV, the mean ε₂, smoothed by 0.1 eV, has 6 peaks, of which the lowest in energy and the most prominent are 1.1 at 1.9 eV, 0.34 at 2.8 eV, 2.0 at 5.0 eV and 2.5 at 5.9 eV.", "Light of 589 nm lies above the direct gap, so the index there is the real part of a complex one, which we haven't tested and which can change fast with the wavelength. The mean index rises by 0.3880 from 656 to 486 nm, for an Abbe number of 2.0, which doesn't count, since the crystal absorbs at or near those wavelengths.", "Sunlight (AM1.5G) offers 23.6 mA/cm² above the band gap of 1.66 eV, of which a film 500 nm thick on a mirror, with no reflection at its front, absorbs 9.7. With only the radiative loss of a perfect absorber with that gap, a film's efficiency would be 12.0%. That is as uncertain as the absorption near the edge.", "The shift exceeds the gap that it corrects, so the strength of the absorption near the edge is uncertain. Where that absorption is strong, the index is uncertain too, even at long wavelengths. In a magnet one shift for all transitions is crude, and those within an ion's own shell, which colour many such crystals, are missing. If p, d or f levels of Te form a band edge, spin–orbit coupling mixes them, which can brighten a weak or forbidden transition, though not one that parity forbids, and can shrink the spread between polarisations.", "The remaining notes are on the crystal's structure and ground state.", "The crystal's relaxation moved far from the starting structure.", "The crystal's relaxation began in space group R3 with 36 atoms in the primitive cell, and didn't keep that symmetry.", "The magnetic order is undecided, since the lowest states are too close to rank with confidence."]}, "run_times": {"this_property": ["HSE06 single point with band energies (36 atoms, 3×3×3 k-mesh, bands at 8 k-points, spin-polarised): 3.4 min on 32 vCPUs (AMD EPYC).", "r²SCAN+U single point with independent-particle optics (36 atoms, 144 k-points, 36-point k-mesh for the optics, 258 bands, k·p interpolation between the k-points, spin-polarised): 4.6 min on 16 vCPUs (AMD EPYC).", "r²SCAN+U single point with independent-particle optics (36 atoms, 144 k-points, 1 k-point for the optics, 70 empty bands, spin-polarised): 12 min on 16 vCPUs (AMD EPYC).", "Together these used 6.3 vCPU-hours."]}}